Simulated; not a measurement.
{"formula": "HfSnSi2O7", "space_group": "C2", "property": "point defect", "of": {"defect": "Al on Si's site"}, "method": {"name": "HSE06 supercell at one k-point, with the atoms held where r²SCAN left them after a search in PBEsol, and corrected for its size", "program": "VASP 6.6.1, with our DFT code for the band gap and the permittivities, and pydefect 0.10.1 for the correction", "known_error": "Only two deep acceptors' levels were checked, which were 0.06 and 0.13 eV deeper than measured; it binds localised holes less deeply than our study in r²SCAN, by up to 2 eV in the widest gaps."}, "notes": ["Charges from +1 to −1 were calculated, in a supercell of 88 atoms whose images lie 10.6 Å apart. There, at one mean-value k-point, away from Γ, VASP relaxed nine defect structures with PBEsol, and then, with r²SCAN, the best at each charge that the defect held. A relaxation stops, often at its first step in the second functional, once it is predicted to gain under 4 meV more in the first or 8 meV in the second, and that gain is counted. One that runs out of steps may have up to 50 meV left. The size correction (after Kumagai and Oba) uses a static permittivity of 11 to 68 by axis.", "This Al has no valence electron left to give once the defect's charge is −1, so at +1 the further holes are on the host's atoms. Only the nearest neighbours are listed, so longer bonds may be left out.", "The remaining notes are on the crystal's structure and ground state.", "The gap in r²SCAN is typically 20 to 30% too narrow, by our tests."], "caution": "Some of these results are doubtful; see the notes after them.", "structure": {"cell": {"a": 7.013, "b": 8.667, "c": 4.661, "beta": 100.49}, "sites": [["Hf", "2a", 0, 0, 0], ["Sn", "2a", 0, 0.3931, 0], ["Si", "4c", 0.2111, 0.6812, 0.428], ["O", "2b", 0, 0.6268, 0.5], ["O", "4c", 0.1373, 0.1926, 0.2632], ["O", "4c", 0.1808, 0.8404, 0.2381], ["O", "4c", 0.2081, 0.0447, 0.7575]], "relaxed_in": "r²SCAN", "starting_structure": "a calculated one from the Open Quantum Materials Database"}, "values": {"host_band_gap_eV": 4.16, "stable_charges": null, "transition_levels": [{"charges": "+1/-1", "above_valence_band_eV": null, "below_conduction_band_eV": null}]}, "ground_state": {"method": "r²SCAN", "program": "our DFT code", "energy_above_hull_meV_per_atom": 97, "magnetic_order": "none"}, "notes_on_the_results": {"notes": ["VASP then ran HSE06 on four of the defect's structures and on the perfect cell, with the atoms held. Those are the states that were stable in r²SCAN or might become so, and the hybrid hasn't tested any other charge. The valence-band top is the perfect cell's highest level, moved by r²SCAN's step from its k-point to the true top, and the gap of 4.2 eV is HSE06's by our DFT code. These values leave out spin–orbit coupling, which narrows the ground state's gap by 0.04 eV.", "The study in r²SCAN has these doubts. A hole traps itself beside it by 1.30 eV, and in the perfect crystal by 1.29 eV, so the defect hardly binds it, and the energy and levels at a charge of 0 aren't counted. The hybrid ran only on its structures, so a level beside a charge of 0 isn't settled here either.", "As the Fermi level rises through the gap, the defect's charge seems to go from +1 to −1. (+1/−1) isn't settled, and came out 1.14 eV above the valence-band top and 3.02 eV below the conduction-band bottom. It takes more than one electron at once (negative U), and there the charge 0 lies 0.27 eV higher.", "Counting from the valence-band top, the study from r²SCAN's energies, in the same gap, has (+1/0) unsettled at 0.98 eV; (0/−1) at 1.30 eV. That study's energy at a charge of 0 isn't plain r²SCAN's, whose self-interaction tends to spread a carrier. The trapped hole's energy is taken from its orbital, as calculated in the same structure without that carrier. Not all of that study's levels are settled.", "At a charge of −1, it has 4 O at 1.74 to 1.77 Å, where Si had 4 O at 1.63 Å. At a charge of +1, it has 4 O at 1.75 to 1.82 Å, where Si had 4 O at 1.63 Å.", "With self-interaction taken out, the study in r²SCAN traps a hole 1.30 eV from the valence-band top, at a charge of 0. Methods can differ by half an eV or more on such a carrier, even on one structure.", "HSE06 often makes so wide a gap too narrow, by a few tenths of an eV or, in the widest, by over 2 eV, so levels may lie further from one edge or both than is given, and one just inside the true gap may be missed."]}, "run_times": {"this_property": ["Our DFT code, r²SCAN single point (11 atoms, 75 k-points): 14 s on 4 vCPUs (Intel Xeon).", "Our DFT code, HSE06 single point (11 atoms, 36 k-points): 23 s on 16 vCPUs (AMD EPYC).", "Our DFT code, r²SCAN single point with band energies (11 atoms, 196 k-points, bands at 4 k-points): 20 s on 4 vCPUs (Intel Xeon).", "Our DFT code, r²SCAN DFPT Γ-point phonons, permittivity and Born charges with their ground state (11 atoms, 75 k-points, further k-points of its own for the field's response): 23 s on 16 vCPUs (AMD EPYC).", "pydefect, finite-size charge corrections, 16 runs: 2 to 4 s each on 4 vCPUs (AMD EPYC), summing to 44 s.", "Its runs, timed or not, include those on the perfect crystal, and the semilocal search for the defect's structures."]}}